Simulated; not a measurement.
{"formula": "AgMgInF6", "space_group": "P4_2nm", "property": "point defect", "of": {"defect": "Sr on Ag's site"}, "method": {"name": "r²SCAN supercell at one k-point, searched from several starting structures in PBEsol, corrected for its size, and set against HSE06's band edges", "program": "VASP 6.6.1, with our DFT code for the band edges and the permittivity, and pydefect 0.10.1 for the correction"}, "notes": ["Charges from +1 to −1 were calculated, in a supercell of 72 atoms whose images lie 10.1 Å apart. There, at one mean-value k-point, away from Γ, VASP relaxed ten defect structures with PBEsol, and then, with r²SCAN, the best at each charge that the defect held. A relaxation stops, often at its first step in the second functional, once it is predicted to gain under 4 meV more in the first or 8 meV in the second, and that gain is counted. One that runs out of steps may have up to 50 meV left. The size correction (after Kumagai and Oba) uses a static permittivity of 5.4 to 6.4 by axis.", "Only the nearest neighbours are listed, so longer bonds may be left out.", "The remaining notes are on the crystal's structure and ground state.", "r²SCAN puts Cu's and Ag's filled d levels too high, so such a compound's gap is typically 1 to 2 eV too narrow, and can close."], "caution": "Some of these results are doubtful; see the notes after them.", "values": {"stable_charges": null, "transition_levels": null, "formation_energy_with_fermi_level_at_valence_band_top_eV": null, "formation_energy_with_fermi_level_in_mid_gap_eV": null}, "structure": {"cell": {"a": 5.036, "c": 9.84}, "sites": [["Ag", "2a", 0, 0, 0], ["Mg", "2a", 0, 0, 0.3309], ["In", "2a", 0, 0, 0.6697], ["F", "4c", 0.1721, 0.1721, 0.4954], ["F", "4c", 0.2102, 0.2102, 0.1954], ["F", "4c", 0.2222, 0.2222, 0.8083]], "relaxed_in": "r²SCAN", "starting_structure": "a calculated one from the Alexandria database"}, "ground_state": {"method": "r²SCAN", "program": "our DFT code", "energy_above_hull_meV_per_atom": 39, "magnetic_order": "none"}, "notes_on_the_results": {"notes": ["The band edges are HSE06's, by our DFT code, 3.6 eV apart. Aligned by the mean electrostatic potential, HSE06's valence-band top lies 1.09 eV below r²SCAN's, and its conduction-band bottom 0.49 eV above r²SCAN's, whose gap is 2.03 eV with the supercell's settings. Unless it is said below, a deep level stays put while those edges move, so its depth changes by that edge's shift.", "The defect's levels aren't settled, since at a charge of −1 the whole cell rearranged. Started from the same rearrangement, the perfect supercell gains nothing that matters in PBEsol, so the rearrangement is the defect's own, and reaches too far for this cell.", "The study goes on without counting those runs of the defect, so none of the numbers below is settled. That leaves no calculated state at a charge of −1, though one there may be stable. It may lie far lower, so any formation energy below may be far too high, and any charge beyond those that were calculated is a guess. As the Fermi level rises through the gap, the defect's charge goes from +1 to 0. (+1/0) lies 2.84 eV above the valence-band top and 0.77 eV below the conduction-band bottom: its electron traps itself on a single In (one with 6 F neighbours). That comes from the closed shell's own orbital, counted from the band edge, which avoids the self-interaction that spreads such a carrier. This level moves with that edge, so HSE06's shift is no part of its depth. In our tests an electron that spreads this far over its neighbours came out up to 1 eV deeper than in HSE06, where that charge often wasn't stable.", "At a charge of +1, it has 6 F at 2.36 to 2.41 Å, where Ag had 6 F at 2.34 to 2.46 Å. At a charge of 0 the defect has the trapped electron. 52% of its orbital is on one In, with 20% in all on three F nearby. The In's 6 bonds to F, of 2.07 to 2.13 Å, lengthen by between 0.12 and 0.30 Å. The In moves 0.22 Å relative to those neighbours.", "Formation energy, not settled: 1.36 eV with the Fermi level in mid-gap (−0.44 eV at the valence-band top and 2.40 eV at the conduction-band bottom), under the conditions of growth that favour the defect most, with chemical potentials, counted from the elements at 0 K, of −8.29 eV for Sr and −0.12 eV for Ag, in equilibrium with solid InF₃ from the Materials Project, solid Ag₂InF₅ from Alexandria, solid Ag₂F from the Materials Project and solid Sr₂InF₇ from the Materials Project. Where the energy is below zero, the defect would form until it had moved the Fermi level. These energies put the crystal 39 meV per atom above its competing phases of other formulas, so it is taken as level with them, which narrows the chemical potentials' range or fixes them.", "At a charge of 0 the defect can capture a hole from the valence-band top, which frees 2.84 eV. Its luminescence isn't settled, since its levels aren't, so these numbers are only for information. The atoms then move, by 9.8 amu^½ Å in mass-weighted distance, and give 1.74 eV to phonons, so the emission peaks at 1.10 eV. Of that relaxation, 0.45 eV is the correction for the cell's size, mostly for the ions' polarisation beyond it. The motion and its forces are only those within the cell. By the forces that set off that motion, the phonons' mean energy is 42 meV, and so the Huang–Rhys factor is 41. That makes the band 0.64 eV wide at half its height in the cold, and 0.78 eV at 300 K. The two states' parabolas cross 0.17 eV up, which is the classical barrier to capture without light. Any error in HSE06's gap passes into these energies.", "At a charge of −1 at least one starting structure didn't settle, or rearranged the whole cell, and is left out. At a charge of −1 the extra electrons spread widely from each of the search's usual starting structures that settled in PBEsol, whose conduction band lies too low. So four distorted starting structures were relaxed again at a k-point where that band lies 0.74 eV higher. The lowest structure that kept those electrons localised is the best at that charge back at the usual k-point, but its distortion reaches too far for this cell. A DX centre isn't ruled out.", "These further numbers aren't settled. A state at a charge of −1 isn't counted, since the whole cell rearranged. If it is counted, then by r²SCAN's own states, at +1 and −1, without the trapped one, (+1/−1) lies 0.43 eV below the conduction-band bottom."], "on_the_method": {"known_error": "Twenty donors' levels were 0.15 eV from measured ones on average, but the seven deeper than 0.1 eV were 0.4 off and the worst 1.4; formation energies were 0.5 eV off for Schottky and Frenkel pairs, nearly all in halides, and a like calculation of neutral oxygen vacancies was 0.8 eV off."}}, "run_times": {"this_property": ["Our DFT code, r²SCAN single point (18 atoms, 75 k-points): 11 s on 4 vCPUs (AMD EPYC).", "Our DFT code, HSE06 single point with band energies (18 atoms, 75 k-points, bands at 1 k-point): 77 s on 16 vCPUs (AMD EPYC).", "Our DFT code, r²SCAN single point with band energies (18 atoms, 64 k-points, bands at 4 k-points): 13 s on 4 vCPUs (AMD EPYC).", "Our DFT code, r²SCAN DFPT Γ-point phonons, permittivity and Born charges with their ground state (18 atoms, 64 k-points, further k-points of its own for the field's response): 54 s on 16 vCPUs (AMD EPYC).", "pydefect, finite-size charge corrections, 18 runs: 2 to 3 s each on 4 vCPUs (AMD EPYC), summing to 48 s.", "Its runs, timed or not, include those on the perfect crystal, and any on an element, but not those behind its hull of competing phases."]}}